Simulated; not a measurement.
{"formula": "Pd2AgTe", "space_group": "Fm-3m", "property": "relaxed structure and formation energy", "method": {"name": "r²SCAN", "program": "our DFT code", "known_error": "On compounds other than oxides and halides in our tests, it missed measured formation enthalpies by 0.06 eV per atom and volumes by 1.6% on average. Its competing phases and elements may have used any of our builds. Put on one zero, their energies agreed within 0.13 meV per atom in nine of ten, but about one magnetic run in fifty ended in another state."}, "notes": ["A learned potential took the relaxation's first steps, and DFT finished it. No distortion of lower symmetry was looked for, except any that an order of spins or orbitals brings, so the crystal may be unstable against one.", "The values with spin–orbit coupling rest on a further run, with no atom moved. All the others leave it out. In our tests on six compounds, our DFT code and VASP differed by 0.01 eV per atom on average in the coupling's effect on the formation energy.", "The hull is built from a list of measured and predicted phases of these elements, in the same method. Most of those were relaxed by a learned potential and then loosely by DFT, which in a few left the potential's cell as it was.", "In our tests the cohesive energies of 22 transition metals missed by 0.4 eV per atom on average, and a compound carries its elements' errors in proportion.", "The states at the Fermi level are averaged over about 0.1 eV.", "The formation energy is relative to fcc Pd (ferromagnetic in r²SCAN, unlike the real metal; the moments lower that metal by about 10 meV per Pd atom), fcc Ag and trigonal Te.", "Our list of phases has no other structure of this formula, so none was compared."], "structure": {"cell": {"a": 6.56}, "sites": [["Pd", "8c", 0.25, 0.25, 0.25], ["Ag", "4a", 0, 0, 0], ["Te", "4b", 0.5, 0.5, 0.5]], "relaxed_in": "r²SCAN", "before_relaxation": {"source": "a calculated one from the Alexandria database", "space_group": "Fm-3m", "cell": {"a": 6.61}, "sites": [["Pd", "8c", 0.25, 0.25, 0.25], ["Ag", "4a", 0, 0, 0], ["Te", "4b", 0.5, 0.5, 0.5]]}}, "values": {"formation_energy_eV_per_atom": -0.175, "energy_above_hull_meV_per_atom": 102, "cohesive_energy_eV_per_atom": 3.51, "band_gap_eV": 0.0, "states_at_fermi_level_per_eV_per_atom": 0.39, "unenhanced_sommerfeld_coefficient_mJ_per_K2_per_mol_of_atoms": 0.91, "density_g_per_cm3": 10.55, "volume_Å3_per_atom": 17.64, "magnetic_order": "none", "formation_energy_with_spin_orbit_eV_per_atom": -0.163, "band_gap_with_spin_orbit_eV": 0.0, "states_at_fermi_level_with_spin_orbit_per_eV_per_atom": 0.4, "dimensions_of_bonding": 3, "is_polar": false, "nearest_neighbours_Å": {"Pd–Ag": 2.84, "Pd–Te": 2.84}, "neighbours": {"Pd": "4 Te at 2.84 Å, 4 Ag at 2.84 Å and 6 Pd at 3.28 Å [PdTe₄ tetrahedron]", "Ag": "8 Pd at 2.84 Å and 6 Te at 3.28 Å", "Te": "8 Pd at 2.84 Å and 6 Ag at 3.28 Å"}, "lowest_mixture_of_other_formulas": [{"formula": "Pd3Te2", "space_group": "R32", "share_of_atoms": 0.625, "formation_energy_eV_per_atom": -0.398, "structure_is_from": "OQMD"}, {"formula": "PdAg3", "space_group": "P4/mmm", "share_of_atoms": 0.214, "formation_energy_eV_per_atom": -0.075, "structure_is_by_analogy": true}, {"formula": "Pd4Ag5", "space_group": "C2/m", "share_of_atoms": 0.161, "formation_energy_eV_per_atom": -0.076, "structure_is_from": "Alexandria"}], "energy_above_that_mixture_meV_per_atom": 102}, "notes_on_the_results": {"notes": ["Through its 4 Te, Pd shares faces with 4 Ag, edges with 6 Pd, and corners with 16 Pd (Pd–Te–Pd 109 to 180°) and 12 Ag. Through its 6 Te, Ag shares faces with 8 Pd, edges with 12 Ag, and corners with 24 Pd and 6 Ag (Ag–Te–Ag 180°).", "No lower state came from starting with parallel spins."]}, "run_times": {"relaxation_and_ground_state": ["The learned potential PET-MAD, first guess at the structure, which DFT may not use (4 atoms): 14 s on 4 vCPUs (AMD EPYC).", "Our DFT code, r²SCAN single point, 4 runs (4 atoms): from 4 s (432 k-points, light settings) to 7 s (432 k-points, spin-polarised, light settings) on 4 vCPUs (Intel Xeon), summing to 23 s.", "Our DFT code, r²SCAN relaxation, 2 runs (4 atoms, 5 steps): 11 s (8×8×8 k-mesh) and 22 s (14×14×14 k-mesh) on 4 vCPUs (Intel Xeon).", "Our DFT code, r²SCAN single point with band energies (4 atoms, 9×9×9 k-mesh, bands at 108 k-points): 12 s on 4 vCPUs (Intel Xeon).", "Our DFT code, r²SCAN single point with density of states (4 atoms, 2,000 k-points): 15 s on 4 vCPUs (Intel Xeon).", "Our DFT code, r²SCAN+SOC single point with density of states (4 atoms, 2,000 k-points): 15 s on 16 vCPUs (AMD EPYC).", "Together these used 10 vCPU-minutes."]}}